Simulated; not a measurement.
{"formula": "Y2MgCu2", "space_group": "P4/mbm", "property": "a calculation that gave no result", "of": {"calculation": "the vibrations' shifts with pressure"}, "method": {"name": "the vibrations' shifts with pressure, for the crystal as relaxed in r²SCAN", "program": "dft"}, "structure": {"cell": {"a": 7.645, "c": 3.692}, "sites": [["Y", "4g", 0.1705, 0.6705, 0], ["Mg", "2b", 0, 0, 0.5], ["Cu", "4h", 0.3789, 0.8789, 0.5]], "relaxed_in": "r²SCAN", "starting_structure": "a measured one from the Crystallography Open Database"}, "ground_state": {"method": "r²SCAN", "program": "dft", "energy_above_hull_meV_per_atom": 0, "magnetic_order": "none"}, "notes_on_the_results": {"notes": ["It stopped with an error."]}, "run_times": {"this_calculation": ["r²SCAN relaxation in a fixed cell, 7 runs (10 atoms, 400 k-points, spin-polarised): from 23 s (1 step) to 2.3 min (4 steps) on 16 vCPUs, summing to 8.2 min.", "r²SCAN finite-difference Γ-point phonons with their ground state (10 atoms, 400 k-points, spin-polarised): 6.1 min on 16 vCPUs (Intel Xeon).", "The DFT code, check of an input that wasn't run, unfinished, 2 runs: 1 s each on 16 vCPUs (AMD EPYC).", "Together these used 3.8 vCPU-hours."]}}